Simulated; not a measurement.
{"material": "amorphous SiO₂/largely crystalline HfO₂ with an oxide layer of 50% B and 50% Mo", "family": "dipole layers between amorphous silica and largely crystalline hafnia", "design": {"dopant": "Mo", "codopant": "B", "share": 50}, "added_cations_1e14_per_cm2": {"B": 3.63, "Mo": 3.63}, "method": "Learned potentials made this structure. NEP89 quenched the two films, and PET-MAD relaxed them, and then, with every mass set to 25 u, melted the middle of the stack at 5000 K, held it at 3200 K for 4.5 ps, cooled it to 1400 K in 9 ps and then to 100 K, and relaxed it. r²SCAN at 500 eV (PAW, Γ point, dipole correction) then relaxed it for up to 12 steps, towards 0.12 eV/Å. Atoms tagged 0 stayed where the potentials put them, and those tagged 2 moved as one body. The undoped stacks' and crystalline oxides' values were calculated beforehand in the DFT code, with the same PAW files. A threshold shift is the vacuum step of a blank, which is the same stack with a layer of HfO₂, less this stack's.", "check_against_measurements": "This method missed its check: for six elements, differences between mean shifts were 0.32 V off, where 0.25 was allowed and predicting no change gives 0.44. That supports a large change's direction, and not its size. The other quantities are unchecked. No measured shift was compared for B. No measured shift was compared for Mo.", "limits": "There is no silicon channel, gate metal or fixed charge, and the layer was put at the interface by hand. The potentials have no explicit long-range electrostatics. PET-MAD's energies favour large dipoles more than r²SCAN's do, so it probably exaggerates differences between layers. The slab's free faces can set its gap. The melt's height is fixed by an assumed volume for each oxide, which the added thickness mostly repeats.", "note": "This is one small glass. Its step scatters from glass to glass by 0.6 to 1.2 V, depending on the layer, so only the mean of many is a prediction. A state's shares are as the DFT code divides it among the atoms, and another division would give other shares.", "zero_of_the_shifts": "The blank only adds HfO₂ to HfO₂, which should shift nothing, yet its vacuum step lies 0.26 ± 0.05 V from that of the stack with no layer, for an unknown cause. So the zero of these shifts is unsure by about that much, and those from the blank were mostly more negative than the measured ones. This layer's mean shift is negative from the blank and positive from the stack with no layer, so the calculation doesn't show which way it moves a threshold.", "threshold_shift_of_all_cells_V": {"mean": -0.224, "standard_error": 0.072, "cells": 122, "mean_from_the_stack_with_no_layer": 0.048}, "r2SCAN": {"vacuum_step_hafnia_less_silica_eV": -1.151, "slab_gap_eV": 2.114, "highest_filled_state_shares": {"Si": 0.0, "O": 0.95, "Hf": 0.05, "B": 0.0, "Mo": 0.0}, "lowest_empty_state_shares": {"Si": 0.01, "O": 0.39, "Hf": 0.02, "B": 0.0, "Mo": 0.58}, "threshold_shift_V": -0.628, "largest_force_left_eV_per_angstrom": 0.088, "dopants": {"B": {"effective_coordination_number": 2.99, "oxygen_bond_angstrom": 1.365, "share_of_its_oxygens_on_Si": 0.5, "share_of_its_oxygens_on_Hf": 0.3}, "Mo": {"effective_coordination_number": 4.07, "oxygen_bond_angstrom": 1.788, "share_of_its_oxygens_on_Si": 0.19, "share_of_its_oxygens_on_Hf": 0.44}}, "Si_O_Si_bridges": 44, "oxygens_on_one_Si": 8, "O_O_bonds": 0}, "structure_from_the_learned_potentials": {"cell_angstrom": [10.5, 10.5, 30.0], "elements": "Si O O Si O O O O O O O O O O Si O O O O Si O Si O Si O O O Si O O Si O Si Si O O O O O Si O O Si Si Si Si Si O O O O O O Si Si O O O Si Si Si Si O O O O O O Si Si O O O O O Hf O O Hf Hf O O O Hf Hf O Hf O Hf O O Hf O O O O O O O O O O Hf Hf O Hf O Hf Hf Hf O O Hf O O O O O O O O Hf O O O O O O Hf O O Hf O Hf Hf O Hf O Hf Hf Hf O O O B B B O O O O O O B O Mo O Mo O Mo O O O O O O Mo O O O", "tags": "01100000110010110111111101010010011001101110101111100110110000110000011012222112121222122211122222122121112111112111221112112121122211112221212211111111111111111111111111", "positions_angstrom": [[5.218, 5.362, 8.08], [1.559, 5.91, 11.536], [8.253, 3.784, 9.437], [4.324, 3.213, 6.191], [1.137, 1.319, 6.007], [6.629, 0.207, 6.21], [0.399, 10.289, 8.161], [4.559, 6.758, 7.521], [2.633, 4.888, 9.466], [3.679, 0.046, 10.536], [2.836, 3.386, 5.55], [2.194, 7.564, 6.737], [0.752, 8.121, 10.089], [7.838, 1.337, 8.327], [1.806, 3.481, 9.35], [9.671, 6.018, 10.224], [4.456, 1.588, 6.32], [9.066, 9.506, 9.774], [6.296, 6.683, 11.848], [0.723, 0.426, 13.012], [5.636, 5.79, 9.584], [4.51, 9.693, 9.482], [4.453, 2.004, 12.013], [6.826, 4.097, 13.919], [0.028, 6.51, 5.589], [1.041, 9.48, 13.69], [10.154, 7.907, 7.742], [0.31, 6.865, 11.056], [5.563, 3.87, 5.315], [4.366, 4.037, 7.614], [3.158, 1.33, 11.334], [4.326, 9.26, 6.369], [7.028, 4.199, 6.017], [9.538, 4.737, 9.204], [10.195, 7.481, 12.428], [3.38, 8.829, 8.733], [7.637, 2.713, 6.225], [5.591, 8.591, 10.059], [6.447, 3.625, 12.441], [1.472, 2.885, 6.286], [3.788, 6.957, 10.927], [7.732, 9.664, 12.017], [8.779, 10.463, 11.061], [0.607, 7.782, 6.419], [3.023, 5.538, 10.909], [0.201, 0.11, 6.54], [10.37, 8.353, 13.799], [7.05, 5.699, 13.892], [2.11, 1.011, 12.497], [0.112, 1.546, 14.056], [8.122, 1.414, 10.79], [1.792, 2.91, 7.877], [9.182, 0.542, 6.228], [5.372, 7.065, 10.592], [7.526, 2.343, 9.606], [9.522, 5.233, 7.638], [5.985, 2.804, 10.026], [2.44, 2.38, 10.328], [10.381, 8.952, 8.974], [7.81, 1.194, 6.725], [5.103, 0.162, 6.762], [3.623, 8.076, 7.308], [0.263, 3.784, 9.672], [10.203, 0.244, 11.778], [5.194, 0.178, 8.369], [0.514, 9.245, 5.705], [6.644, 5.122, 7.312], [0.252, 3.848, 5.813], [9.777, 5.136, 6.051], [5.248, 3.276, 11.431], [4.108, 4.466, 11.51], [8.309, 4.967, 5.329], [0.173, 4.919, 21.056], [5.422, 8.487, 22.86], [5.423, 5.768, 22.676], [1.925, 7.023, 24.257], [1.924, 5.769, 22.676], [8.793, 9.863, 19.014], [8.801, 5.738, 20.526], [5.42, 1.767, 24.249], [9.613, 4.928, 18.642], [3.67, 0.474, 24.614], [2.112, 9.975, 18.766], [7.171, 9.605, 23.146], [0.172, 4.36, 23.163], [1.919, 3.242, 22.867], [3.691, 8.379, 19.418], [7.168, 2.914, 24.683], [8.919, 1.767, 24.252], [8.922, 3.246, 22.87], [6.22, 0.231, 14.701], [3.627, 3.178, 19.458], [7.209, 9.808, 21.053], [7.171, 8.169, 24.679], [1.915, 0.519, 22.662], [8.926, 5.773, 22.682], [8.918, 0.52, 22.663], [1.924, 8.489, 22.859], [0.275, 10.154, 20.865], [0.17, 2.914, 24.685], [5.42, 0.516, 22.662], [7.167, 4.571, 21.016], [3.672, 4.357, 23.156], [2.115, 0.613, 20.608], [3.696, 4.523, 21.009], [5.534, 5.768, 20.504], [3.673, 8.171, 24.678], [1.982, 5.789, 20.55], [2.757, 0.948, 17.394], [0.386, 3.214, 18.327], [7.028, 7.098, 20.876], [1.702, 7.494, 19.528], [5.423, 7.021, 24.258], [6.688, 2.844, 17.259], [3.569, 9.756, 20.993], [1.905, 2.049, 19.217], [7.168, 0.473, 24.618], [3.675, 5.726, 24.63], [5.486, 9.482, 19.294], [1.058, 1.792, 16.911], [4.298, 9.764, 13.003], [3.673, 9.606, 23.142], [9.787, 2.199, 19.558], [2.007, 4.486, 18.97], [7.173, 5.726, 24.636], [5.649, 5.73, 16.577], [8.923, 8.492, 22.868], [7.883, 6.393, 18.594], [8.704, 0.796, 20.464], [5.422, 3.241, 22.864], [0.18, 5.726, 24.639], [1.918, 1.767, 24.25], [6.994, 1.748, 20.223], [5.424, 0.634, 20.481], [7.272, 8.431, 19.412], [9.533, 7.586, 20.155], [0.174, 9.607, 23.144], [0.167, 0.472, 24.619], [8.925, 7.024, 24.264], [0.148, 8.825, 19.125], [7.172, 4.36, 23.161], [10.041, 3.653, 16.384], [3.67, 2.915, 24.679], [0.177, 8.17, 24.678], [10.098, 7.313, 16.328], [7.933, 9.017, 13.192], [6.808, 6.792, 13.1], [0.064, 7.361, 15.033], [5.347, 7.069, 18.843], [4.99, 8.056, 15.145], [8.199, 3.295, 14.345], [9.039, 9.28, 13.959], [3.792, 6.95, 20.794], [8.921, 5.86, 17.892], [3.748, 1.883, 21.042], [5.38, 3.815, 16.893], [8.748, 1.205, 16.214], [9.506, 2.372, 15.305], [9.297, 6.243, 16.639], [4.757, 9.874, 14.619], [5.162, 4.399, 18.783], [7.14, 7.999, 13.624], [10.441, 8.236, 17.251], [3.496, 0.197, 15.697], [4.339, 1.286, 18.732], [3.757, 8.203, 17.343], [5.366, 7.492, 16.882], [5.655, 3.75, 15.003], [3.764, 2.999, 17.04], [6.794, 8.442, 17.176]]}, "structure_after_r2SCAN": {"cell_angstrom": [10.5, 10.5, 30.0], "elements": "Si O O Si O O O O O O O O O O Si O O O O Si O Si O Si O O O Si O O Si O Si Si O O O O O Si O O Si Si Si Si Si O O O O O O Si Si O O O Si Si Si Si O O O O O O Si Si O O O O O Hf O O Hf Hf O O O Hf Hf O Hf O Hf O O Hf O O O O O O O O O O Hf Hf O Hf O Hf Hf Hf O O Hf O O O O O O O O Hf O O O O O O Hf O O Hf O Hf Hf O Hf O Hf Hf Hf O O O B B B O O O O O O B O Mo O Mo O Mo O O O O O O Mo O O O", "tags": "01100000110010110111111101010010011001101110101111100110110000110000011012222112121222122211122222122121112111112111221112112121122211112221212211111111111111111111111111", "positions_angstrom": [[5.218, 5.362, 8.08], [1.571, 5.904, 11.532], [8.261, 3.768, 9.452], [4.324, 3.213, 6.191], [1.137, 1.319, 6.007], [6.629, 0.207, 6.21], [0.399, 10.289, 8.161], [4.559, 6.758, 7.521], [2.648, 4.879, 9.47], [3.692, 0.042, 10.532], [2.836, 3.386, 5.55], [2.194, 7.564, 6.737], [0.76, 8.117, 10.083], [7.838, 1.337, 8.327], [1.812, 3.475, 9.353], [9.682, 6.011, 10.222], [4.456, 1.588, 6.32], [9.068, 9.491, 9.782], [6.319, 6.636, 11.848], [0.731, 0.39, 13.019], [5.637, 5.784, 9.581], [4.518, 9.684, 9.481], [4.446, 1.983, 12.026], [6.853, 4.027, 13.937], [0.028, 6.51, 5.589], [1.059, 9.439, 13.679], [10.154, 7.907, 7.742], [0.322, 6.858, 11.05], [5.563, 3.87, 5.315], [4.366, 4.037, 7.614], [3.158, 1.316, 11.333], [4.326, 9.26, 6.369], [7.028, 4.199, 6.017], [9.541, 4.729, 9.204], [10.205, 7.459, 12.426], [3.38, 8.829, 8.733], [7.637, 2.713, 6.225], [5.592, 8.577, 10.062], [6.457, 3.558, 12.46], [1.472, 2.885, 6.286], [3.81, 6.935, 10.954], [7.74, 9.627, 12.035], [8.775, 10.438, 11.075], [0.607, 7.782, 6.419], [3.038, 5.521, 10.918], [0.201, 0.11, 6.54], [10.387, 8.317, 13.806], [7.103, 5.625, 13.876], [2.103, 0.991, 12.485], [0.126, 1.488, 14.079], [8.107, 1.382, 10.793], [1.792, 2.91, 7.877], [9.182, 0.542, 6.228], [5.392, 7.051, 10.605], [7.527, 2.328, 9.615], [9.522, 5.233, 7.638], [5.986, 2.791, 10.032], [2.443, 2.37, 10.326], [10.381, 8.952, 8.974], [7.81, 1.194, 6.725], [5.103, 0.162, 6.762], [3.623, 8.076, 7.308], [0.27, 3.781, 9.67], [10.196, 0.221, 11.795], [5.194, 0.178, 8.369], [0.514, 9.245, 5.705], [6.644, 5.122, 7.312], [0.252, 3.848, 5.813], [9.777, 5.136, 6.051], [5.252, 3.246, 11.445], [4.114, 4.442, 11.52], [8.309, 4.967, 5.329], [0.184, 4.842, 21.07], [5.428, 8.425, 22.876], [5.429, 5.706, 22.691], [1.931, 6.961, 24.273], [1.93, 5.707, 22.691], [8.804, 9.785, 19.018], [8.812, 5.678, 20.544], [5.426, 1.705, 24.264], [9.613, 4.834, 18.665], [3.676, 0.412, 24.629], [2.121, 9.903, 18.79], [7.177, 9.543, 23.161], [0.178, 4.298, 23.179], [1.925, 3.18, 22.882], [3.694, 8.304, 19.44], [7.175, 2.852, 24.699], [8.925, 1.705, 24.267], [8.928, 3.184, 22.886], [6.215, 0.098, 14.661], [3.631, 3.104, 19.477], [7.219, 9.731, 21.063], [7.177, 8.107, 24.695], [1.921, 0.457, 22.678], [8.932, 5.711, 22.697], [8.925, 0.458, 22.678], [1.93, 8.427, 22.875], [0.282, 10.082, 20.884], [0.176, 2.852, 24.7], [5.426, 0.454, 22.677], [7.174, 4.509, 21.02], [3.678, 4.295, 23.171], [2.122, 0.549, 20.624], [3.699, 4.45, 21.02], [5.542, 5.693, 20.516], [3.679, 8.109, 24.694], [1.99, 5.714, 20.566], [2.766, 0.871, 17.408], [0.391, 3.142, 18.354], [7.034, 7.025, 20.874], [1.703, 7.429, 19.576], [5.429, 6.959, 24.274], [6.687, 2.735, 17.261], [3.567, 9.688, 21.009], [1.921, 1.984, 19.222], [7.175, 0.411, 24.634], [3.681, 5.664, 24.646], [5.485, 9.396, 19.328], [1.062, 1.716, 16.926], [4.238, 9.687, 13.002], [3.679, 9.544, 23.157], [9.819, 2.086, 19.572], [2.016, 4.422, 18.98], [7.179, 5.664, 24.651], [5.605, 5.643, 16.596], [8.929, 8.43, 22.883], [7.911, 6.333, 18.587], [8.712, 0.703, 20.481], [5.428, 3.179, 22.88], [0.186, 5.664, 24.654], [1.925, 1.705, 24.266], [7.01, 1.664, 20.235], [5.437, 0.561, 20.5], [7.28, 8.36, 19.404], [9.542, 7.518, 20.165], [0.18, 9.545, 23.159], [0.173, 0.41, 24.634], [8.931, 6.962, 24.28], [0.162, 8.758, 19.146], [7.178, 4.298, 23.176], [10.026, 3.559, 16.432], [3.676, 2.853, 24.695], [0.183, 8.108, 24.693], [10.14, 7.257, 16.341], [7.954, 8.966, 13.201], [6.851, 6.724, 13.096], [0.091, 7.328, 15.038], [5.354, 6.983, 18.855], [4.985, 7.981, 15.153], [8.208, 3.203, 14.37], [9.056, 9.237, 13.97], [3.802, 6.874, 20.808], [8.95, 5.787, 17.904], [3.747, 1.82, 21.068], [5.386, 3.718, 16.91], [8.758, 1.101, 16.236], [9.513, 2.281, 15.343], [9.374, 6.166, 16.662], [4.734, 9.77, 14.61], [5.174, 4.313, 18.786], [7.18, 7.93, 13.627], [10.473, 8.178, 17.266], [3.506, 0.095, 15.72], [4.334, 1.195, 18.772], [3.746, 8.118, 17.371], [5.351, 7.406, 16.904], [5.677, 3.704, 15.019], [3.774, 2.896, 17.041], [6.775, 8.367, 17.186]]}, "run_times": ["melt and quench of 2 cells with the learned potential PET-MAD, 64 runs (170 atoms): 2,168 to 5,358 s each on 4 vCPUs (AMD EPYC, Intel Xeon).", "r²SCAN relaxation, 128 runs (170 atoms): 112 to 1,341 s each on 16 vCPUs (AMD EPYC, Intel Xeon).", "HSE06 single point, 4 runs (170 atoms): 652 to 922 s each on 16 vCPUs (AMD EPYC, Intel Xeon)."]}